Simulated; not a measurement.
{"series": "CH2CC* → CHCC* + H*, on the clean faces of conductors", "what_changes": "the face", "about": "These values are gathered from the members' own records, and the series may have further members that aren't given here. A pair of members is compared in the methods that have both. The methods disagree on it if two put it in opposite orders, each by more than any stated margin, and it's otherwise too close to tell if one is within that margin. Signs are counted likewise. A percentage is null where the mean size is within the margin. Agreement between methods doesn't show that they're right.", "quantities": [{"quantity": "the reaction's energy, in eV", "methods_and_checks": ["Plane-wave PAW DFT. rev-vdW-DF2 made the structures and vibrations, from starts that learned potentials proposed, and r²SCAN+rVV10, optB88-vdW and RPBE are single points on those structures. optB88-vdW is close kin to rev-vdW-DF2, so their agreement shows little, and RPBE has no dispersion, so it binds large fragments too weakly. A star marks what is adsorbed. Each fragment is alone in its cell on a clean face, where a film that grows is crowded and rough. Energies are electronic, with no zero-point energy unless they say so. Against 9 binding energies of H, O and small molecules on Ru, Rh and Ir, derived from measurements, the mean absolute error was 0.33 eV (29% of the mean size) in rev-vdW-DF2, 0.49 (43%) in r²SCAN+rVV10, 0.33 (29%) in optB88-vdW and 0.29 (25%) in RPBE. In rev-vdW-DF2, all of them were too strong. RPBE's error is mostly that of NH₃ and two alkanes, which it binds too weakly or not at all. In rev-vdW-DF2, 7 differences between them of over 0.2 eV (0.61 on average) were 25% off, and 100% had the right sign. So rev-vdW-DF2 missed our pass mark (0.2 eV and 25%, with differences under 50% off and 85% right in sign). Trends between faces are barely tested. No measured case had a halogen, a precursor or a large ligand, or was on Mo or a compound."], "members": [{"member": "Al₃Sc(111)", "rev-vdW-DF2": -0.36, "r²SCAN+rVV10": -0.39, "optB88-vdW": -0.39, "RPBE": -0.22}, {"member": "Al₃Ta(110)", "rev-vdW-DF2": -0.1, "r²SCAN+rVV10": -0.12, "optB88-vdW": -0.13, "RPBE": -0.07}, {"member": "C49-TiSi₂(021)", "rev-vdW-DF2": -0.19, "r²SCAN+rVV10": -0.24, "optB88-vdW": -0.18, "RPBE": -0.06}, {"member": "Co(0001)", "rev-vdW-DF2": 0.12, "r²SCAN+rVV10": 0.09, "optB88-vdW": 0.21, "RPBE": 0.33}, {"member": "CoAl(110)", "rev-vdW-DF2": 0.03, "r²SCAN+rVV10": -0.09, "optB88-vdW": 0.1, "RPBE": 0.39}, {"member": "CoSi(100)", "rev-vdW-DF2": 0.18, "r²SCAN+rVV10": 0.23, "optB88-vdW": 0.18, "RPBE": 0.35}, {"member": "CoSi₂(110)", "rev-vdW-DF2": 0.01, "r²SCAN+rVV10": -0.14, "optB88-vdW": 0.11, "RPBE": 0.23}, {"member": "CoSi₂(111)", "rev-vdW-DF2": 0.26, "r²SCAN+rVV10": 0.25, "optB88-vdW": 0.42, "RPBE": 0.43}, {"member": "Cu(111)", "rev-vdW-DF2": 0.76, "r²SCAN+rVV10": 0.65, "optB88-vdW": 0.81, "RPBE": 0.87}, {"member": "D0₂₃-ZrAl₃(110)", "rev-vdW-DF2": 0.05, "r²SCAN+rVV10": 0.01, "optB88-vdW": 0.01, "RPBE": 0.11}, {"member": "HfN(100)", "rev-vdW-DF2": 0.4, "r²SCAN+rVV10": 0.14, "optB88-vdW": 0.28, "RPBE": 0.44}, {"member": "Ir(211)", "rev-vdW-DF2": 0.33, "r²SCAN+rVV10": 0.26, "optB88-vdW": 0.41, "RPBE": 0.39}, {"member": "IrAl(110)", "rev-vdW-DF2": 0.58, "r²SCAN+rVV10": 0.66, "optB88-vdW": 0.58, "RPBE": 0.7}, {"member": "IrSi(011)", "rev-vdW-DF2": 0.43, "r²SCAN+rVV10": 0.31, "optB88-vdW": 0.56, "RPBE": 0.83}, {"member": "Mo(110)", "rev-vdW-DF2": -0.41, "r²SCAN+rVV10": -0.52, "optB88-vdW": -0.33, "RPBE": -0.24}, {"member": "Mo(111)", "rev-vdW-DF2": -0.01, "r²SCAN+rVV10": -0.11, "optB88-vdW": 0.02, "RPBE": 0.06}, {"member": "Mo(321)", "rev-vdW-DF2": -0.56, "r²SCAN+rVV10": -0.64, "optB88-vdW": -0.54, "RPBE": -0.51}, {"member": "Mo₅Si₃(110)", "rev-vdW-DF2": 0.13, "r²SCAN+rVV10": 0.13, "optB88-vdW": 0.14, "RPBE": 0.08}, {"member": "NbSi₂(10-12)", "note": "CHCC* moves an atom of the slab by 1.02 Å, so it doesn't simply lie on the face as that was cut.", "rev-vdW-DF2": -0.15, "r²SCAN+rVV10": -0.19, "optB88-vdW": -0.2, "RPBE": -0.13}, {"member": "Ni(111)", "rev-vdW-DF2": 0.17, "r²SCAN+rVV10": 0.24, "optB88-vdW": 0.22, "RPBE": 0.32}, {"member": "NiAl(100)", "rev-vdW-DF2": -0.06, "r²SCAN+rVV10": -0.11, "optB88-vdW": -0.16, "RPBE": -0.11}, {"member": "NiAl(110)", "rev-vdW-DF2": 0.43, "r²SCAN+rVV10": 0.28, "optB88-vdW": 0.49, "RPBE": 0.54}, {"member": "NiSi(111)", "rev-vdW-DF2": -0.31, "r²SCAN+rVV10": -0.46, "optB88-vdW": -0.28, "RPBE": -0.2}, {"member": "NiSi₂(111)", "rev-vdW-DF2": 0.48, "r²SCAN+rVV10": 0.51, "optB88-vdW": 0.5, "RPBE": 0.58}, {"member": "PtSi(011)", "rev-vdW-DF2": 0.77, "r²SCAN+rVV10": 0.73, "optB88-vdW": 0.75, "RPBE": 0.77}, {"member": "Rh(211)", "rev-vdW-DF2": 0.3, "r²SCAN+rVV10": 0.24, "optB88-vdW": 0.35, "RPBE": 0.38}, {"member": "RhAl(110)", "rev-vdW-DF2": 0.36, "r²SCAN+rVV10": 0.34, "optB88-vdW": 0.37, "RPBE": 0.51}, {"member": "Ru(0001)", "rev-vdW-DF2": -0.01, "r²SCAN+rVV10": -0.09, "optB88-vdW": 0.07, "RPBE": 0.12}, {"member": "Ru(10-11)", "rev-vdW-DF2": -0.24, "r²SCAN+rVV10": -0.31, "optB88-vdW": -0.12, "RPBE": -0.1}, {"member": "Ru(10-15)", "rev-vdW-DF2": 0.16, "r²SCAN+rVV10": 0.1, "optB88-vdW": 0.21, "RPBE": 0.24}, {"member": "RuAl(100)", "rev-vdW-DF2": 0.4, "r²SCAN+rVV10": 0.53, "optB88-vdW": 0.26, "RPBE": 0.27}, {"member": "RuAl(110)", "rev-vdW-DF2": -0.17, "r²SCAN+rVV10": -0.34, "optB88-vdW": -0.1, "RPBE": -0.06}, {"member": "ScSi(010)", "rev-vdW-DF2": 0.2, "r²SCAN+rVV10": 0.18, "optB88-vdW": 0.17, "RPBE": 0.29}, {"member": "TaSi₂(10-12)", "note": "CHCC* moves an atom of the slab by 1.01 Å, so it doesn't simply lie on the face as that was cut.", "rev-vdW-DF2": -0.18, "r²SCAN+rVV10": -0.23, "optB88-vdW": -0.22, "RPBE": -0.13}, {"member": "Ti₅Si₃(0001)", "note": "CH2CC* has no spin in r²SCAN+rVV10, which would make the slab a stronger magnet. Its energy includes rev-vdW-DF2's change with spin less the clean slab's, of 0.00 eV. CH2CC* had the program's warning on its electronic state: unconfirmed state. CHCC* has no spin in r²SCAN+rVV10, which would make the slab a stronger magnet. Its energy includes rev-vdW-DF2's change with spin less the clean slab's, of -0.01 eV. CHCC* had the program's warning on its electronic state: unconfirmed state. H* has no spin in r²SCAN+rVV10, which would make the slab a stronger magnet. Its energy includes rev-vdW-DF2's change with spin less the clean slab's, of -0.03 eV. H* had the program's warning on its electronic state: changed order, unconfirmed state.", "rev-vdW-DF2": -1.16, "r²SCAN+rVV10": -1.26, "optB88-vdW": -1.12, "RPBE": -0.96}, {"member": "W(110)", "rev-vdW-DF2": -0.29, "r²SCAN+rVV10": -0.48, "optB88-vdW": -0.18, "RPBE": -0.15}, {"member": "tetragonal MoSi₂(112)", "rev-vdW-DF2": -0.39, "r²SCAN+rVV10": -0.47, "optB88-vdW": -0.43, "RPBE": -0.42}, {"member": "δ-Ni₂Si(100)", "rev-vdW-DF2": 0.4, "r²SCAN+rVV10": 0.33, "optB88-vdW": 0.48, "RPBE": 0.45}, {"member": "η₂-CuAl(001)", "rev-vdW-DF2": 0.56, "r²SCAN+rVV10": 0.63, "optB88-vdW": 0.45, "RPBE": 0.51}, {"member": "θ-CuAl₂(001)", "note": "CH2CC* moves an atom of the slab by 0.77 Å, so it doesn't simply lie on the face as that was cut. CHCC* moves an atom of the slab by 0.84 Å, so it doesn't simply lie on the face as that was cut.", "rev-vdW-DF2": 0.61, "r²SCAN+rVV10": 0.6, "optB88-vdW": 0.54, "RPBE": 0.56}, {"member": "θ-CuAl₂(101)", "note": "CHCC* moves an atom of the slab by 0.82 Å, so it doesn't simply lie on the face as that was cut.", "rev-vdW-DF2": 0.39, "r²SCAN+rVV10": 0.22, "optB88-vdW": 0.38, "RPBE": 0.4}], "agreement": {"margin": 0.05, "all methods but RPBE": {"on_each_member's_sign": {"agree": 36, "disagree": 3, "too_close_to_tell": 2}, "on_each_pair's_order": {"agree": 667, "disagree": 30, "too_close_to_tell": 123}}, "all methods": {"on_each_member's_sign": {"agree": 36, "disagree": 4, "too_close_to_tell": 1}, "on_each_pair's_order": {"agree": 642, "disagree": 45, "too_close_to_tell": 133}}, "r²SCAN+rVV10 against rev-vdW-DF2": {"on_each_member's_sign": {"agree": 36, "disagree": 0, "too_close_to_tell": 5}, "on_each_pair's_order": {"agree": 707, "disagree": 7, "too_close_to_tell": 106}, "mean_difference": -0.0598, "mean_absolute_difference_as_percent_of_the_mean_size": 25.3, "mean_absolute_difference_in_changes_between_members_as_percent_of_their_mean_size": 20.3}, "optB88-vdW against rev-vdW-DF2": {"on_each_member's_sign": {"agree": 36, "disagree": 0, "too_close_to_tell": 5}, "on_each_pair's_order": {"agree": 706, "disagree": 11, "too_close_to_tell": 103}, "mean_difference": 0.0188, "mean_absolute_difference_as_percent_of_the_mean_size": 18.5, "mean_absolute_difference_in_changes_between_members_as_percent_of_their_mean_size": 18.4}, "RPBE against rev-vdW-DF2": {"on_each_member's_sign": {"agree": 36, "disagree": 0, "too_close_to_tell": 5}, "on_each_pair's_order": {"agree": 687, "disagree": 17, "too_close_to_tell": 116}, "mean_difference": 0.0944, "mean_absolute_difference_as_percent_of_the_mean_size": 35.0, "mean_absolute_difference_in_changes_between_members_as_percent_of_their_mean_size": 25.8}}}, {"quantity": "the barrier, as the rise from the reactants to the highest of them, the top and the products, in eV", "methods_and_checks": ["Plane-wave PAW DFT. rev-vdW-DF2 made the structures and vibrations, from starts that learned potentials proposed, and r²SCAN+rVV10, optB88-vdW and RPBE are single points on those structures. optB88-vdW is close kin to rev-vdW-DF2, so their agreement shows little, and RPBE has no dispersion, so it binds large fragments too weakly. A star marks what is adsorbed. Each fragment is alone in its cell on a clean face, where a film that grows is crowded and rough. Energies are electronic, with no zero-point energy unless they say so. Against 15 barriers of small molecules on Ru, Rh, Ir and NiAl, derived from measurements (three are those of functionals that match molecular beams, one of them RPBE), the mean absolute error was 0.41 eV (46% of the mean size) in rev-vdW-DF2, 0.50 (55%) in r²SCAN+rVV10, 0.35 (39%) in optB88-vdW and 0.16 (18%) in RPBE. On average rev-vdW-DF2 put the 7 from the gas 0.56 eV (77%) too low, the 5 splittings on the surface 0.29 eV (31%) too low and the 3 recombinations 0.28 eV (22%) too high. In rev-vdW-DF2, 29 differences between them of over 0.2 eV (0.87 on average) were 58% off, and 86% had the right sign. So rev-vdW-DF2 missed our pass mark (0.2 eV and 25%, with differences under 50% off and 85% right in sign). RPBE met it. Trends between faces are barely tested. No measured case had a halogen, a precursor or a large ligand, or was on Mo or a silicide."], "members": [{"member": "Al₃Sc(111)", "rev-vdW-DF2": 0.48, "r²SCAN+rVV10": 0.51, "optB88-vdW": 0.49, "RPBE": 0.61}, {"member": "Al₃Ta(110)", "rev-vdW-DF2": 1.16, "r²SCAN+rVV10": 1.23, "optB88-vdW": 1.17, "RPBE": 1.21}, {"member": "C49-TiSi₂(021)", "rev-vdW-DF2": 0.92, "r²SCAN+rVV10": 0.95, "optB88-vdW": 0.96, "RPBE": 1.0}, {"member": "Co(0001)", "rev-vdW-DF2": 0.85, "r²SCAN+rVV10": 0.98, "optB88-vdW": 0.92, "RPBE": 1.0}, {"member": "CoAl(110)", "rev-vdW-DF2": 0.83, "r²SCAN+rVV10": 0.77, "optB88-vdW": 0.95, "RPBE": 1.12}, {"member": "CoSi(100)", "rev-vdW-DF2": 0.79, "r²SCAN+rVV10": 0.87, "optB88-vdW": 0.85, "RPBE": 0.99}, {"member": "CoSi₂(110)", "rev-vdW-DF2": 0.68, "r²SCAN+rVV10": 0.66, "optB88-vdW": 0.8, "RPBE": 0.86}, {"member": "CoSi₂(111)", "rev-vdW-DF2": 1.08, "r²SCAN+rVV10": 1.09, "optB88-vdW": 1.16, "RPBE": 1.19}, {"member": "Cu(111)", "rev-vdW-DF2": 1.43, "r²SCAN+rVV10": 1.43, "optB88-vdW": 1.5, "RPBE": 1.54}, {"member": "D0₂₃-ZrAl₃(110)", "note": "The minimum just after the top lies 0.23 eV below the products apart, so the way back from there is that much higher.", "rev-vdW-DF2": 1.28, "r²SCAN+rVV10": 1.3, "optB88-vdW": 1.31, "RPBE": 1.32}, {"member": "HfN(100)", "rev-vdW-DF2": 1.3, "r²SCAN+rVV10": 1.27, "optB88-vdW": 1.25, "RPBE": 1.44}, {"member": "Ir(211)", "rev-vdW-DF2": 1.15, "r²SCAN+rVV10": 1.12, "optB88-vdW": 1.24, "RPBE": 1.21}, {"member": "IrAl(110)", "rev-vdW-DF2": 1.22, "r²SCAN+rVV10": 1.28, "optB88-vdW": 1.24, "RPBE": 1.35}, {"member": "IrSi(011)", "rev-vdW-DF2": 1.27, "r²SCAN+rVV10": 1.41, "optB88-vdW": 1.25, "RPBE": 1.56}, {"member": "Mo(110)", "rev-vdW-DF2": 0.58, "r²SCAN+rVV10": 0.53, "optB88-vdW": 0.69, "RPBE": 0.74}, {"member": "Mo(111)", "rev-vdW-DF2": 0.7, "r²SCAN+rVV10": 0.71, "optB88-vdW": 0.78, "RPBE": 0.79}, {"member": "Mo(321)", "rev-vdW-DF2": 0.49, "r²SCAN+rVV10": 0.53, "optB88-vdW": 0.56, "RPBE": 0.57}, {"member": "Mo₅Si₃(110)", "rev-vdW-DF2": 1.09, "r²SCAN+rVV10": 1.14, "optB88-vdW": 1.1, "RPBE": 0.98}, {"member": "NbSi₂(10-12)", "note": "CHCC* moves an atom of the slab by 1.02 Å, so it doesn't simply lie on the face as that was cut.", "rev-vdW-DF2": 0.82, "r²SCAN+rVV10": 0.93, "optB88-vdW": 0.87, "RPBE": 0.87}, {"member": "Ni(111)", "rev-vdW-DF2": 0.93, "r²SCAN+rVV10": 0.97, "optB88-vdW": 1.01, "RPBE": 1.07}, {"member": "NiAl(100)", "rev-vdW-DF2": 1.45, "r²SCAN+rVV10": 1.57, "optB88-vdW": 1.4, "RPBE": 1.38}, {"member": "NiAl(110)", "rev-vdW-DF2": 1.28, "r²SCAN+rVV10": 1.26, "optB88-vdW": 1.3, "RPBE": 1.37}, {"member": "NiSi(111)", "rev-vdW-DF2": 0.78, "r²SCAN+rVV10": 0.76, "optB88-vdW": 0.89, "RPBE": 0.94}, {"member": "NiSi₂(111)", "rev-vdW-DF2": 1.6, "r²SCAN+rVV10": 1.71, "optB88-vdW": 1.61, "RPBE": 1.71}, {"member": "PtSi(011)", "rev-vdW-DF2": 1.73, "r²SCAN+rVV10": 1.82, "optB88-vdW": 1.77, "RPBE": 1.84}, {"member": "Rh(211)", "rev-vdW-DF2": 0.96, "r²SCAN+rVV10": 0.94, "optB88-vdW": 1.04, "RPBE": 1.05}, {"member": "RhAl(110)", "rev-vdW-DF2": 1.1, "r²SCAN+rVV10": 1.14, "optB88-vdW": 1.13, "RPBE": 1.24}, {"member": "Ru(0001)", "rev-vdW-DF2": 0.69, "r²SCAN+rVV10": 0.67, "optB88-vdW": 0.77, "RPBE": 0.8}, {"member": "Ru(10-11)", "rev-vdW-DF2": 0.49, "r²SCAN+rVV10": 0.49, "optB88-vdW": 0.59, "RPBE": 0.61}, {"member": "Ru(10-15)", "rev-vdW-DF2": 0.85, "r²SCAN+rVV10": 0.86, "optB88-vdW": 0.94, "RPBE": 0.93}, {"member": "RuAl(100)", "rev-vdW-DF2": 1.36, "r²SCAN+rVV10": 1.24, "optB88-vdW": 1.41, "RPBE": 1.41}, {"member": "RuAl(110)", "rev-vdW-DF2": 0.47, "r²SCAN+rVV10": 0.41, "optB88-vdW": 0.55, "RPBE": 0.56}, {"member": "ScSi(010)", "rev-vdW-DF2": 1.22, "r²SCAN+rVV10": 1.3, "optB88-vdW": 1.25, "RPBE": 1.36}, {"member": "TaSi₂(10-12)", "note": "CHCC* moves an atom of the slab by 1.01 Å, so it doesn't simply lie on the face as that was cut.", "rev-vdW-DF2": 0.7, "r²SCAN+rVV10": 0.8, "optB88-vdW": 0.74, "RPBE": 0.74}, {"member": "Ti₅Si₃(0001)", "note": "CH2CC* has no spin in r²SCAN+rVV10, which would make the slab a stronger magnet. Its energy includes rev-vdW-DF2's change with spin less the clean slab's, of 0.00 eV. CH2CC* had the program's warning on its electronic state: unconfirmed state. CHCC* has no spin in r²SCAN+rVV10, which would make the slab a stronger magnet. Its energy includes rev-vdW-DF2's change with spin less the clean slab's, of -0.01 eV. CHCC* had the program's warning on its electronic state: unconfirmed state. H* has no spin in r²SCAN+rVV10, which would make the slab a stronger magnet. Its energy includes rev-vdW-DF2's change with spin less the clean slab's, of -0.03 eV. H* had the program's warning on its electronic state: changed order, unconfirmed state. The top has no spin in r²SCAN+rVV10, which would make the slab a stronger magnet. Its energy includes rev-vdW-DF2's change with spin less the clean slab's, of 0.00 eV. The top had the program's warning on its electronic state: unconfirmed state.", "rev-vdW-DF2": 0.92, "r²SCAN+rVV10": 0.99, "optB88-vdW": 0.97, "RPBE": 1.09}, {"member": "W(110)", "rev-vdW-DF2": 0.8, "r²SCAN+rVV10": 0.72, "optB88-vdW": 0.92, "RPBE": 0.94}, {"member": "tetragonal MoSi₂(112)", "rev-vdW-DF2": 0.92, "r²SCAN+rVV10": 0.96, "optB88-vdW": 0.97, "RPBE": 1.0}, {"member": "δ-Ni₂Si(100)", "rev-vdW-DF2": 0.93, "r²SCAN+rVV10": 0.99, "optB88-vdW": 1.01, "RPBE": 0.92}, {"member": "η₂-CuAl(001)", "rev-vdW-DF2": 1.24, "r²SCAN+rVV10": 1.34, "optB88-vdW": 1.19, "RPBE": 1.16}, {"member": "θ-CuAl₂(001)", "note": "CH2CC* moves an atom of the slab by 0.77 Å, so it doesn't simply lie on the face as that was cut. CHCC* moves an atom of the slab by 0.84 Å, so it doesn't simply lie on the face as that was cut.", "rev-vdW-DF2": 1.55, "r²SCAN+rVV10": 1.59, "optB88-vdW": 1.63, "RPBE": 1.52}, {"member": "θ-CuAl₂(101)", "note": "CHCC* moves an atom of the slab by 0.82 Å, so it doesn't simply lie on the face as that was cut. The top moves an atom of the slab by 0.78 Å, so it doesn't simply lie on the face as that was cut. ", "rev-vdW-DF2": 1.46, "r²SCAN+rVV10": 1.39, "optB88-vdW": 1.51, "RPBE": 1.35}], "agreement": {"margin": 0.05, "all methods but RPBE": {"on_each_member's_sign": {"agree": 41, "disagree": 0}, "on_each_pair's_order": {"agree": 686, "disagree": 17, "too_close_to_tell": 117}}, "all methods": {"on_each_member's_sign": {"agree": 41, "disagree": 0}, "on_each_pair's_order": {"agree": 647, "disagree": 42, "too_close_to_tell": 131}}, "r²SCAN+rVV10 against rev-vdW-DF2": {"on_each_member's_sign": {"agree": 41, "disagree": 0}, "on_each_pair's_order": {"agree": 709, "disagree": 6, "too_close_to_tell": 105}, "mean_difference": 0.0263, "mean_absolute_difference_as_percent_of_the_mean_size": 5.5, "mean_absolute_difference_in_changes_between_members_as_percent_of_their_mean_size": 18.9}, "optB88-vdW against rev-vdW-DF2": {"on_each_member's_sign": {"agree": 41, "disagree": 0}, "on_each_pair's_order": {"agree": 724, "disagree": 0, "too_close_to_tell": 96}, "mean_difference": 0.0522, "mean_absolute_difference_as_percent_of_the_mean_size": 6.0, "mean_absolute_difference_in_changes_between_members_as_percent_of_their_mean_size": 13.2}, "RPBE against rev-vdW-DF2": {"on_each_member's_sign": {"agree": 41, "disagree": 0}, "on_each_pair's_order": {"agree": 687, "disagree": 18, "too_close_to_tell": 115}, "mean_difference": 0.0924, "mean_absolute_difference_as_percent_of_the_mean_size": 11.1, "mean_absolute_difference_in_changes_between_members_as_percent_of_their_mean_size": 24.9}}}]}